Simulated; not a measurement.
{"formula": "Cu2HgSnSe2S2", "space_group": "Fmm2", "property": "second-order optical susceptibility", "method": {"name": "r²SCAN perturbation theory to third order, for the electrons at low frequency with the ions held", "program": "The DFT code, with our own scripts for the figures over directions", "known_error": "The error of these figures isn't known, since our tests against measurement counted no such run."}, "notes": ["The response has local fields but no excitons, and keeps r²SCAN's own gap, which is about 0.1 eV on its k-mesh, though a mesh can miss the band edges.", "Copper's filled 3d levels lie too high in r²SCAN, which often makes the gap far too narrow, so the electrons' response may be several times too large.", "Where a cation has a lone pair, as Pb, Bi and Sn can, r²SCAN can greatly overstate the polar distortion, as it did in PbTiO₃ and Sn₂P₂S₆.", "The remaining notes are on the crystal's structure and ground state.", "r²SCAN puts Cu's and Ag's filled d levels too high, so such a compound's gap is typically 0.6 to 1.1 eV too narrow, and can close."], "caution": "Some of these results are doubtful; see the notes after them.", "structure": {"cell": {"a": 8.085, "b": 8.092, "c": 11.226}, "sites": [["Cu", "8b", 0.25, 0.25, 0], ["Hg", "4a", 0, 0, 0.2313], ["Sn", "4a", 0, 0, 0.7334], ["Se", "8c", 0, 0.2435, 0.8793], ["S", "8d", 0.2387, 0, 0.5965]], "relaxed_in": "r²SCAN", "starting_structure": "a calculated one from the Open Quantum Materials Database"}, "values": {"powder_d_pm_per_V": null, "largest_d_with_pump_and_harmonic_polarised_alike_pm_per_V": null}, "ground_state": {"method": "r²SCAN", "program": "dft", "energy_above_hull_meV_per_atom": 25, "magnetic_order": "none"}, "notes_on_the_results": {"notes": ["This run failed a check, so its figures are only in these notes, as calculated, and aren't given as values. In r²SCAN the gap is only 0.07 eV, under our limit of 0.3 eV, below which a response of third order may be far off. In r²SCAN the least direct gap is only 0.07 eV, under our limit of 0.7 eV, below which a response of third order depends strongly on the gap, and may not be converged.", "d = χ⁽²⁾/2 in pm/V, with x, y and z along a, b and c: d₃₃ = −24598, d₃₁ = −23806, d₃₂ = −5916, and symmetry gives the rest.", "Kurtz and Perry's root mean square over orientations, as for a powder, is 21670 pm/V. With the pump and its harmonic polarised alike, d reaches 33950 pm/V, at θ = 45° from z and φ = 0° from x.", "The electrons' refractive index at low frequency is 4.202 for light polarised along a, 4.089 along b and 4.150 along c. Miller's ratio, the powder's d over the cube of the mean susceptibility of 16.2, is 5.097 pm/V. The run bounds its own numerical error at 33.2 pm/V in an entry of d.", "Spin–orbit coupling, which this response leaves out, closes the crystal's calculated gap, and if it closes the real one these values don't hold."]}, "run_times": {"this_property": ["r²SCAN DFPT Raman tensors and χ⁽²⁾ with their ground state (8 atoms, 4×4×4 k-mesh, 9×9×9 k-mesh for the density and further k-points of its own for the field's response): 9.3 min on 16 vCPUs (AMD EPYC)."]}}